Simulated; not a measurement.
{"material": "amorphous Hf₆₀Al₃₅Ta₅ oxide", "family": "amorphous high-κ oxides", "design": {"base": "Hf", "second": "Al", "second_percent": 35, "third": "Ta", "third_percent": 5, "fourth": null, "fourth_percent": 0, "nitrogen": 0}, "nominal_atomic_percent": {"Al": 12.28, "Hf": 21.05, "O": 64.91, "Ta": 1.75}, "method": "One cell of this glass, which learned potentials quenched from the melt and DFT then relaxed. One cell's values scatter about the glass's. Springs kept the hot anions from pairing. So fast a quench leaves more disorder than a real glass has, and the composition may really crystallise or unmix. VASP then calculated the cells in r²SCAN+rVV10 at one k-point, without spin. A cell counts as relaxed if no force is over 0.15 eV/Å. A learned potential proposes how the ions follow a strain or a field, and directions in which it slides are pinned. That can leave one cell's modulus a fifth too high. The moduli are Voigt's averages, an upper bound. Neighbours are counted within 1.32 times the cation's usual distance to its three nearest anions, and their means are over the cations. The mean bond length averages each kind of bond's median. The formation energy is from the elements' crystals and molecules, whose runs had their own cutoff and k-meshes, with no correction. The electrons' responses are plain r²SCAN's. The spectrum is of independent electrons on a finer mesh, with the empty bands raised by HSE06's shift. Tauc's line is fitted where α is 30,000 to 200,000 per cm, and no gap is given where it ends well below the cells' lowest transitions. The index is at 633 nm, from ε∞ in a finite field, with that spectrum's dispersion.", "check_against_measurements": {"summary": "Against measurements on dense films and bulk glasses of oxides and oxynitrides, this method's mean error, and its root-mean-square error in a change, were: density 1% low and 5% (45 cases); Young's modulus 18% low and 21% (29 cases); index 1% high and 3% (34 cases); dielectric constant κ 3% low and 37% (76 cases); Tauc gap 13% low and 23% (31 cases, and 1 with no value). Over amorphous materials of all sorts, they were 1% high and 2% for 50 bond lengths, and 1% high and 13% for 53 coordination numbers. No formation energy or thermal conductivity was compared.", "properties": {"density": {"bar": "met", "least_change_taken_as_resolved": "12%"}, "Young's modulus": {"bar": "missed, with an error in a change of 21% (23% among films), against a bar of 11% and 64% for predicting no change", "least_change_taken_as_resolved": "26%"}, "refractive index": {"bar": "missed, with an error in a change of 4.1% among films, against a bar of 3.5% and 19% for predicting no change", "least_change_taken_as_resolved": "7%"}, "dielectric constant κ": {"bar": "missed, with an error in a change of 37% (45% among films), against a bar of 15% and 90% for predicting no change", "least_change_taken_as_resolved": "57%"}, "Tauc gap": {"bar": "missed, with an error in a change of 23%, against a bar of 9% and 39% for predicting no change", "least_change_taken_as_resolved": "26%"}, "mean bond length": {"bar": "missed, with an error in a change of 2.7% among films, against a bar of 2% and 22% for predicting no change", "least_change_taken_as_resolved": "4%"}, "mean coordination number": {"bar": "missed, with an error in a change of 13% (15% among films), against a bar of 10% and 69% for predicting no change", "least_change_taken_as_resolved": "17%"}}}, "atoms_in_the_cell": {"Al": 13, "Hf": 21, "O": 64, "Ta": 1}, "density_g_per_cm3": 7.903, "youngs_modulus_gpa": 153.499, "mean_coordination": 5.829, "mean_bond_length_angstrom": 2.032, "formation_energy_ev_per_atom": -3.538, "static_dielectric_constant": 20.566, "refractive_index": 2.011, "tauc_gap_ev": 5.303, "bulk_modulus_gpa": 138.84, "shear_modulus_gpa": 58.332, "electronic_dielectric_constant": 3.939, "hse06_gap_between_levels_at_gamma_ev": 5.45, "failures": [], "structure_from_the_learned_potential": {"cubic_cell_side_angstrom": 10.382, "positions_angstrom": {"Al": [[0.079, 4.502, 3.222], [4.105, 0.13, 6.945], [2.737, 4.589, 2.982], [9.057, 1.14, 7.145], [3.451, 7.058, 8.756], [0.827, 2.341, 1.126], [9.164, 1.066, 2.382], [4.526, 7.675, 6.073], [8.492, 6.531, 4.319], [2.184, 9.752, 10.371], [4.393, 2.317, 4.35], [6.215, 0.541, 2.533], [9.681, 10.194, 9.665]], "Hf": [[2.442, 0.363, 2.963], [8.824, 8.564, 1.806], [1.313, 9.484, 6.436], [0.824, 2.485, 5.056], [1.629, 5.652, 6.365], [6.839, 7.432, 8.207], [6.339, 1.939, 6.621], [1.863, 2.21, 8.438], [5.525, 5.32, 1.076], [5.185, 4.378, 8.487], [0.294, 7.473, 8.821], [5.405, 8.1, 2.962], [4.275, 2.134, 0.578], [5.557, 4.94, 5.16], [8.441, 4.648, 7.169], [8.608, 5.632, 0.042], [7.766, 2.553, 10.175], [5.738, 9.802, 9.838], [7.659, 3.738, 3.259], [7.69, 9.215, 5.02], [1.972, 5.101, 0.196]], "O": [[4.931, 6.818, 4.599], [5.609, 3.563, 10.371], [4.968, 8.06, 8.935], [6.183, 1.248, 0.358], [1.21, 3.342, 9.979], [10.003, 8.554, 0.002], [1.569, 3.349, 6.806], [4.632, 1.44, 2.712], [3.687, 4.141, 1.47], [7.428, 7.68, 3.458], [8.762, 9.993, 3.445], [2.468, 1.699, 1.392], [5.439, 0.498, 8.01], [2.472, 0.527, 7.488], [6.669, 2.957, 8.312], [6.226, 2.907, 4.655], [4.86, 3.631, 6.637], [8.846, 0.039, 0.932], [6.486, 5.522, 7.125], [0.178, 0.98, 6.241], [2.576, 1.831, 4.416], [1.41, 4.486, 4.39], [7.706, 0.362, 6.345], [6.48, 5.791, 9.588], [8.482, 2.743, 6.54], [9.579, 3.132, 3.953], [9.082, 5.466, 3.002], [10.092, 5.243, 6.33], [6.055, 9.872, 3.987], [1.382, 9.54, 4.419], [7.773, 7.12, 0.969], [0.987, 0.665, 9.86], [6.068, 4.986, 3.018], [3.555, 8.932, 3.27], [10.224, 9.449, 7.995], [3.812, 0.103, 10.319], [8.834, 7.693, 5.577], [6.185, 8.249, 6.448], [3.443, 8.999, 6.355], [2.271, 6.205, 2.184], [1.749, 9.308, 1.643], [3.637, 2.772, 9.033], [8.791, 4.035, 9.105], [7.493, 1.775, 2.643], [10.315, 7.71, 2.902], [8.858, 1.24, 8.89], [1.182, 3.971, 1.98], [9.445, 2.429, 1.068], [7.628, 4.219, 1.178], [0.526, 1.29, 2.823], [7.663, 5.066, 5.028], [2.129, 6.867, 4.753], [7.446, 9.073, 9.1], [0.182, 6.04, 0.175], [1.064, 7.559, 6.89], [3.927, 4.057, 4.183], [4.793, 7.075, 1.447], [1.71, 5.832, 8.548], [3.872, 5.602, 9.75], [8.785, 6.575, 8.475], [6.202, 9.431, 1.514], [3.815, 6.358, 7.086], [2.244, 8.252, 9.39], [4.696, 1.145, 5.662]], "Ta": [[1.787, 7.826, 3.194]]}}, "structure_relaxed_by_dft": {"cubic_cell_side_angstrom": 10.368, "positions_angstrom": {"Al": [[0.095, 4.488, 3.229], [4.091, 0.126, 6.93], [2.749, 4.603, 2.977], [9.041, 1.168, 7.138], [3.429, 7.018, 8.736], [0.846, 2.35, 1.121], [9.167, 1.066, 2.378], [4.498, 7.672, 6.048], [8.516, 6.547, 4.311], [2.188, 9.741, 10.36], [4.408, 2.316, 4.343], [6.233, 0.544, 2.484], [9.66, 10.165, 9.658]], "Hf": [[2.453, 0.369, 2.959], [8.644, 8.564, 1.769], [1.301, 9.465, 6.428], [0.838, 2.463, 5.037], [1.664, 5.641, 6.337], [6.83, 7.414, 8.161], [6.332, 1.938, 6.625], [1.869, 2.205, 8.434], [5.596, 5.394, 1.061], [5.205, 4.341, 8.505], [0.304, 7.456, 8.812], [5.361, 8.098, 2.975], [4.284, 2.158, 0.606], [5.56, 4.948, 5.151], [8.447, 4.688, 7.139], [8.62, 5.621, 0.02], [7.761, 2.537, 10.195], [5.716, 9.77, 9.812], [7.665, 3.747, 3.254], [7.653, 9.218, 5.01], [2.002, 5.101, 0.214]], "O": [[4.899, 6.813, 4.577], [5.642, 3.575, 0.057], [4.956, 8.026, 8.891], [6.166, 1.218, 0.387], [1.226, 3.342, 9.965], [9.871, 8.487, 10.367], [1.573, 3.335, 6.803], [4.644, 1.443, 2.702], [3.687, 4.156, 1.47], [7.385, 7.663, 3.485], [8.706, 9.99, 3.42], [2.469, 1.691, 1.386], [5.426, 0.463, 8.007], [2.47, 0.514, 7.5], [6.619, 2.88, 8.357], [6.226, 2.913, 4.645], [4.88, 3.628, 6.634], [8.824, 0.062, 0.917], [6.473, 5.522, 7.098], [0.177, 0.978, 6.247], [2.602, 1.817, 4.42], [1.433, 4.455, 4.388], [7.702, 0.371, 6.336], [6.5, 5.769, 9.53], [8.444, 2.762, 6.561], [9.567, 3.129, 3.971], [9.092, 5.461, 3.014], [10.105, 5.242, 6.302], [6.022, 9.867, 3.951], [1.354, 9.525, 4.405], [7.64, 6.989, 1.026], [0.987, 0.652, 9.855], [6.076, 4.994, 3.008], [3.522, 8.927, 3.241], [10.236, 9.414, 8.016], [3.819, 0.08, 10.344], [8.835, 7.721, 5.575], [6.156, 8.251, 6.407], [3.421, 8.997, 6.311], [2.239, 6.209, 2.174], [1.707, 9.298, 1.633], [3.655, 2.76, 9.036], [8.738, 4.019, 9.084], [7.492, 1.794, 2.613], [10.208, 7.735, 2.868], [8.849, 1.23, 8.878], [1.194, 3.963, 1.982], [9.46, 2.424, 1.077], [7.679, 4.213, 1.18], [0.539, 1.296, 2.858], [7.671, 5.082, 5.026], [2.062, 6.858, 4.714], [7.432, 9.033, 9.099], [0.2, 6.026, 0.157], [1.086, 7.539, 6.888], [3.933, 4.06, 4.183], [4.754, 7.108, 1.426], [1.752, 5.829, 8.544], [3.904, 5.582, 9.737], [8.781, 6.555, 8.431], [6.318, 9.372, 1.51], [3.788, 6.356, 7.041], [2.244, 8.229, 9.398], [4.7, 1.146, 5.662]], "Ta": [[1.695, 7.843, 3.16]]}}, "run_times": ["melt and quench on the learned potential PET-MAD-S 1.6 (with VASP's single points, to correct its pressure), 6 runs (99 to 100 atoms): 5,852 to 9,553 s each on 4 vCPUs (AMD EPYC).", "r²SCAN+rVV10 relaxation in VASP, 6 runs (99 to 100 atoms): 252 to 929 s each on 16 vCPUs (AMD EPYC, Intel Xeon).", "r²SCAN response to a field in VASP, 4 runs (99 to 100 atoms): 1,087 to 1,509 s each on 16 vCPUs (AMD EPYC).", "r²SCAN+rVV10 force constants in VASP, 4 runs (99 to 100 atoms): 547 to 1,237 s each on 16 vCPUs (AMD EPYC).", "r²SCAN+rVV10 elastic constants in VASP, 6 runs (99 to 100 atoms): 857 to 1,570 s each on 16 vCPUs (AMD EPYC, Intel Xeon).", "HSE06 levels in VASP, 4 runs (99 to 100 atoms): 176 to 201 s each on 16 vCPUs (AMD EPYC, Intel Xeon).", "r²SCAN optical spectrum in VASP, 4 runs (99 to 100 atoms): 513 to 966 s each on 16 vCPUs (AMD EPYC)."]}